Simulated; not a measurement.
{"formula": "BaSr4Zn5", "space_group": "P4/mmm", "property": "orbital make-up of the electronic states", "method": {"name": "r²SCAN, with Löwdin's projections of the states", "program": "our DFT code", "known_error": "In our tests on 61 crystals, our DFT code and VASP agreed within 0.05 eV on a centre and 1 point on a share nine times in ten, but another choice of orbitals often changes a share by 10 to 60% of itself, and typically moves a centre by 0.1 eV, or by 0.3 for an early metal's d and 0.7 for a metal's p."}, "notes": ["Our DFT code projects the states on free atoms' orbitals, made orthogonal by Löwdin's method, and our own script averages over energy, so counts and shares are approximate.", "A shell's centre is the mean energy of the middle 80% of its filled states, over all its element's atoms, and its marks are the means around their 10% and 90% points. Its count includes its share of the bonds, so a formally empty shell has one too.", "In our tests against measurement (in arXiv:1505.05245 and arXiv:2007.11150), r²SCAN put the d states of Zn and Cd 1.6 to 3.2 eV too high.", "Energies are from the Fermi level, and states are counted down to −17 eV. A shell may have gaps between its marks, so its centre is a mean and needn't be a level. Weight in a distant band can pull a mark far out, and the centre too.", "Densities of states are of both spins, and are converged to about 5%, except beside narrow peaks and in dips. Those at the Fermi level are averaged over about 0.1 eV, so beside a steep edge they take in its tail.", "The rest of the states lies in shells that aren't named, such as most elements' outer s, or in no orbital, as between the atoms. Most metals' empty p shells aren't projected on, so their neighbours' counts and shares take in part of that weight.", "The empty d shells of Ba and Sr are projected on for the shares, and not for the counts.", "The d shells of Ba and Sr are wide enough to take in part of the neighbours' states, so their weight at the Fermi level can be too high.", "These states are calculated without spin–orbit coupling, which would split Ba 5p."], "values": {"filled_shells": {"Ba 5p": {"electrons_per_atom": 6.0, "centre_eV": -14.03, "lower_mark_eV": -14.4, "upper_mark_eV": -13.7}, "Zn 3d": {"electrons_per_atom": 10.0, "centre_eV": -7.2, "lower_mark_eV": -7.3, "upper_mark_eV": -7.1}}, "states_at_the_fermi_level_per_eV_per_atom": 0.64, "mean_states_per_eV_per_atom_in_ranges_from_the_fermi_level": {"−1.5 to 0 eV": 0.61, "−0.3 to 0 eV": 0.74, "0 to 0.3 eV": 0.67, "0 to 1.5 eV": 0.62}, "shares_at_the_fermi_level_percent": {"Sr 4d": 48, "Ba 5d": 13, "the rest": 39}, "states_at_the_fermi_level_per_eV_per_atom_of_its_element": {"Ba 5d": 0.84, "Sr 4d": 0.76, "Zn 3d": 0.005}}, "structure": {"cell": {"a": 3.932, "c": 19.535}, "sites": [["Ba", "1a", 0, 0, 0], ["Sr", "2g", 0, 0, 0.2049], ["Sr", "2g", 0, 0, 0.4014], ["Zn", "1d", 0.5, 0.5, 0.5], ["Zn", "2h", 0.5, 0.5, 0.1094], ["Zn", "2h", 0.5, 0.5, 0.3029]], "relaxed_in": "r²SCAN", "starting_structure": "a calculated one from the Alexandria database"}, "ground_state": {"method": "r²SCAN", "program": "our DFT code", "energy_above_hull_meV_per_atom": 40, "magnetic_order": "none"}, "notes_on_the_results": {"notes": ["Within 1.5 eV of the Fermi level the density of states, per eV and atom and averaged over about 0.1 eV, is highest (0.99) at −0.50 eV. Within 1.5 eV of the Fermi level it is lowest (0.19) at the lower end of that range."]}, "run_times": {"this_property": ["Our DFT code, r²SCAN single point with density of states, 2 runs (10 atoms, 243 k-points, 1,156-point k-mesh for the density of states): 21 to 23 s each on 16 vCPUs (AMD EPYC).", "Of these, the runs added for the analysis of the shells (methods run: r²SCAN) used 5.6 vCPU-minutes.", "Of these, the runs added for the analysis of the Fermi level (methods run: r²SCAN) used 6.1 vCPU-minutes.", "A calculation may also rest on runs that weren't added for it."]}}